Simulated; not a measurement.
{"step": "Rh(CH2CHCH2)2* + O* → Rh(CH2CHCH2)(CH2CHCH)* + OH*", "face": "Rh(100)", "about": "Part of a network of reactions for the thermal atomic layer deposition of Rh on itself. The slab was cut from the crystal at rev-vdW-DF2's lattice (a = 3.811 Å), and is 7.6 Å thick, with its lowest 60% of atoms held. In rev-vdW-DF2 its surface energy is 14% above that of the lowest face that was tried, (111). In rev-vdW-DF2's tests of this slab with Cl, CO and an adatom, a finer k-mesh than the energies' moved an energy of adsorption by up to 0.01 eV (0.6%), a wider cell (where the site was the same) by 0.007 eV (0.4%), and more held layers by 0.02 eV (1.1%), where the percentages are of those energies' mean size.", "method": "Plane-wave PAW DFT in our DFT code. rev-vdW-DF2 made the structures and vibrations, from starts that learned potentials proposed, and r²SCAN+rVV10, optB88-vdW and RPBE are single points on those structures. optB88-vdW is close kin to rev-vdW-DF2, so their agreement shows little, and RPBE has no dispersion, so it binds large fragments too weakly. A star marks what is adsorbed. Each fragment is alone in its cell on a clean face, where a film that grows is crowded and rough. Energies are electronic, with no zero-point energy unless they say so. The slab is Rh80, with its lowest 48 atoms held, in a cell of 1.16 nm² by 25 Å, with a dipole correction. Its k-mesh is 2×2 shifted for structures and 3×3 for energies, which are extrapolated from a Gaussian smearing of 0.2 eV. Each energy had a search for lower electronic states. rev-vdW-DF2's also tested for a magnet, and the other methods have spin only where it found one. Wavenumbers are with the slab held still, so by the reduced mass the stretch of a bond to one of its atoms is too low, by up to about half where that atom is much the lighter. Reactants and products are each at their lowest found, and apart, from runs that aren't among those timed here. Atoms count as bonded within 1.22 times the sum of their covalent radii plus 0.1 Å, and hollows of different stacking aren't told apart.", "search": "The learned potential PET-MAD began 18 scans and 40 guesses with the bonds half made, and refined the lowest, which it also tried at 24 other places. Another learned potential climbed from 32 copies of the lowest tops. DFT tried 4 of the lowest paths, and a lower one may exist. Moves between sites and conformers are taken to be faster than the step. One calculator jumped between all these structures, which is the likely cause of any warning on its trajectory's energy.", "known_errors": ["Against 15 barriers of small molecules on Ru, Rh, Ir and NiAl, derived from measurements (three are those of functionals that match molecular beams, one of them RPBE), the mean absolute error was 0.41 eV (46% of the mean size) in rev-vdW-DF2, 0.50 (55%) in r²SCAN+rVV10, 0.35 (39%) in optB88-vdW and 0.16 (18%) in RPBE. On average rev-vdW-DF2 put the 7 from the gas 0.56 eV (77%) too low, the 5 splittings on the surface 0.29 eV (31%) too low and the 3 recombinations 0.28 eV (22%) too high. In rev-vdW-DF2, 29 differences between them of over 0.2 eV (0.87 on average) were 58% off, and 86% had the right sign. So rev-vdW-DF2 missed our pass mark (0.2 eV and 25%, with differences under 50% off and 85% right in sign). RPBE met it. Trends between faces are barely tested. No measured case had a halogen, a precursor or a large ligand, or was on Mo or a silicide.", "In all 26 whole reactions that were checked against tabulated enthalpies (of metal halides, carbonyls and RuO₄), all four methods put the way from the gaseous precursor to the film too far uphill, by a mean 1.6 to 1.9 eV a molecule (47% to 57% of the mean size). Their spread doesn't show this error, and how it's shared among the steps is unknown.", "A random 162 steps were searched again on PET-MAD alone, about three times as hard and from another seed. In rev-vdW-DF2 its top was over 0.1 eV lower (about 14% of a typical barrier) in 24, and that much higher in 11. Only 10 of the lower ones were converged saddles that lead to the products, and those were at most 0.5 eV lower.", "As a test of the program alone, VASP made r²SCAN+rVV10 single points on the same structures for 1099 steps of smaller fragments without spin. Its barriers differed from our DFT code's by a mean 0.004 eV (0.6% of their mean size), and by at most 0.03."], "outcome": "The top is a saddle that was converged on DFT's forces, with a negative curvature along its mode. DFT relaxations from its two sides gave the structures before and after it. Those could stop at 0.05 eV/Å, so either may be a shelf and no true minimum.", "top_above_the_reactants_eV": {"rev-vdW-DF2": 0.91, "r²SCAN+rVV10": 1.04, "optB88-vdW": 0.93, "RPBE": 0.82, "range": "0.22 eV, 24% of their mean size (0.13 eV without RPBE)"}, "reaction_energy_eV": {"rev-vdW-DF2": -0.23, "r²SCAN+rVV10": -0.18, "optB88-vdW": -0.27, "RPBE": -0.26, "range": "0.09 eV, 38% of their mean size (0.09 eV without RPBE)", "signs": "agree"}, "rates": {"about": "By transition-state theory, at kT/h over the highest in free energy of the top and the two sides, with no tunnelling, diffusion or count of equivalent paths. Where two fragments meet, a constant is per site, and is to be multiplied by both coverages. The adsorbate's atoms vibrate harmonically on a rigid slab, with imaginary modes and those under 50 cm⁻¹ raised to that, which understates the entropy of what is loosely bound.", "°C": [200, 300, 400], "forward": {"rev-vdW-DF2_zero_point_change_to_the_top_eV": -0.1, "rev-vdW-DF2_prefactor_over_the_top_at_300_°C_per_s": "2.5e+12", "log10_rate_constant_per_s": {"rev-vdW-DF2": [3.8, 5.3, 6.4], "r²SCAN+rVV10": [2.3, 4.1, 5.4], "optB88-vdW": [3.5, 5.1, 6.2], "RPBE": [4.6, 6.0, 7.0], "range": [2.3, 1.9, 1.6], "range_without_RPBE": [1.5, 1.2, 1.0]}}, "backward": {"rev-vdW-DF2_zero_point_change_to_the_top_eV": -0.1, "rev-vdW-DF2_prefactor_over_the_top_at_300_°C_per_s": "2.8e+12", "log10_rate_constant_per_s": {"rev-vdW-DF2": [1.4, 3.4, 4.7], "r²SCAN+rVV10": [0.6, 2.6, 4.1], "optB88-vdW": [0.7, 2.8, 4.2], "RPBE": [2.0, 3.8, 5.1], "range": [1.4, 1.2, 1.0], "range_without_RPBE": [0.8, 0.8, 0.6]}}}, "in_rev-vdW-DF2": {"apart": {"Rh(CH2CHCH2)2*": "Rh to 4 Rh; C to 2 Rh (×2); H to 1 Rh; C to 1 Rh (×2)", "O*": "O to 4 Rh", "Rh(CH2CHCH2)(CH2CHCH)*": "Rh to 4 Rh; C to 1 Rh (×5)", "OH*": "O to 2 Rh"}, "along_the_path": {"before": {"eV_against_the_top_on_the_structures_mesh": -0.89, "parting_C7–H8_Å": 1.1, "forming_H8–O18_Å": 2.68, "bonded": "Rh to 4 Rh; C to 1 Rh (×3); C to 2 Rh; O to 4 Rh"}, "top": {"eV_against_the_top_on_the_structures_mesh": 0.0, "parting_C7–H8_Å": 1.34, "forming_H8–O18_Å": 1.31, "bonded": "Rh to 4 Rh; C to 1 Rh (×3); C to 2 Rh; O to 2 Rh"}, "after": {"eV_against_the_top_on_the_structures_mesh": -0.74, "parting_C7–H8_Å": 2.38, "forming_H8–O18_Å": 0.98, "bonded": "Rh to 4 Rh; C to 1 Rh (×3); C to 2 Rh; O to 2 Rh"}}, "at_the_top": {"bonds_to_the_slab_Å": {"Rh1–Rh(s)": [2.62, 2.67, 2.67, 2.71], "C7–Rh(s)": [2.1], "C10–Rh(s)": [2.09], "C13–Rh(s)": [2.19], "C15–Rh(s)": [2.18, 2.45], "O18–Rh(s)": [1.98, 1.99]}, "own_bonds_Å": {"Rh1–C2": 2.16, "Rh1–C5": 2.13, "C2–C5": 1.41, "Rh1–C7": 2.31, "C5–C7": 1.44, "C7–H8": 1.34, "Rh1–C10": 2.41, "Rh1–H12": 1.89, "C10–H12": 1.15, "C10–C13": 1.47, "C13–C15": 1.43}, "bader_charge_e": -0.77, "bader_charges_e": {"Rh1": 0.23, "C2": -0.12, "C5": -0.06, "C7": -0.31, "C10": -0.17, "C13": -0.06, "C15": -0.17, "O18": -0.83}, "work_function_eV": {"clean": 5.37, "with_it": 4.37}, "d_band_centre_of_the_bonded_atoms_when_clean_eV": -1.69, "largest_move_of_a_slab_atom_Å": 0.12, "wavenumbers_cm-1": "1418i 64 103 107 120 134 151 167 178 186 291 319 348 372 378 413 439 478 479 504 604 624 704 724 753 824 899 903 923 935 952 957 1039 1065 1116 1145 1167 1179 1196 1258 1276 1343 1373 1392 1454 2411 2658 2924 2984 3011 3030 3036 3064 3099", "structure_Å": "Rh1 0.00 0.00 1.88; C2 -0.24 0.74 3.90; H3 -0.96 0.06 4.36; H4 0.68 0.90 4.47; C5 -0.66 1.71 2.96; H6 -0.07 2.61 2.77; C7 -1.80 1.42 2.12; H8 -2.36 2.59 1.75; H9 -2.55 0.73 2.54; C10 1.63 -1.76 2.11; H11 2.67 -1.43 2.33; H12 0.96 -1.26 2.90; C13 1.42 -3.21 2.13; H14 0.50 -3.57 2.60; C15 2.49 -4.15 1.94; H16 2.40 -5.14 2.38; H17 3.53 -3.73 2.02; O18 -2.70 3.83 1.49; Rh(s) -1.42 -1.37 0.03; Rh(s) -1.42 1.33 0.06; Rh(s) 1.33 -1.37 0.08; Rh(s) 1.34 1.36 0.03; Rh(s) 1.30 -4.06 0.11; Rh(s) 4.05 -4.07 0.05; Rh(s) -4.11 4.01 0.12; Rh(s) -1.33 4.07 0.07"}}, "run_times": ["a search for a fragment's poses with the learned potential PET-MAD (97 atoms): 824 s on 16 vCPUs (Intel Xeon).", "a search for a step's saddles with the learned potential PET-MAD (98 atoms): 1,617 s on 16 vCPUs (Intel Xeon).", "rev-vdW-DF2 search for a saddle and its ends in our DFT code, with the learned potential PET-MAD choosing the steps, 2 runs (98 atoms): 811 to 1,314 s each on 16 vCPUs (AMD EPYC).", "rev-vdW-DF2 relaxation of a slab in our DFT code (80 atoms): 67 s on 16 vCPUs (Intel Xeon).", "rev-vdW-DF2 single point on a slab in our DFT code, with a search for lower electronic states, 3 runs (80 to 98 atoms): 36 to 632 s each on 16 vCPUs (AMD EPYC).", "r²SCAN+rVV10 single point on a slab in our DFT code, with a search for lower electronic states, 2 runs (80 to 98 atoms): 157 to 213 s each on 16 vCPUs (AMD EPYC).", "optB88-vdW single point on a slab in our DFT code, with a search for lower electronic states, 2 runs (80 to 98 atoms): 63 to 129 s each on 16 vCPUs (AMD EPYC, Intel Xeon).", "RPBE single point on a slab in our DFT code, with a search for lower electronic states, 2 runs (80 to 98 atoms): 53 to 153 s each on 16 vCPUs (AMD EPYC, Intel Xeon).", "searches for saddles and their ends with a learned potential, and not DFT (98 atoms): 15 s on one shared H100.", "rev-vdW-DF2 force constants of an adsorbate by finite differences in our DFT code, 3 runs (98 atoms): 798 to 1,282 s each on 16 vCPUs (AMD EPYC, Intel Xeon)."]}